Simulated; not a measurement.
{"property": "formation energy and charge levels of a defect in a 2D semiconductor or insulator", "host": "monolayer PtSe₂ (1T)", "formula": "PtSe2", "defect": "Fe on a site of Pt", "symbol": "Fe_Pt", "series": ["Atoms on a site of Pt, in monolayer PtSe₂, with what is put in changing", "Monolayers with Fe on the site of a cation, with the host changing"], "method": "Plane-wave PAW DFT in our DFT code, on a free-standing monolayer that repeats only in its plane, with no symmetry and no vibrations. r²SCAN+rVV10 made 91 rough relaxations in a cell of 36 sites at one k-point, from different sites, remade bonds, random moves and net spins, and from the lowest neutral shapes among 120 relaxations in the learned potential PET-MAD and in another. r²SCAN+rVV10 relaxed the lowest few at each charge in the main cell of 75 sites at Γ, and HSE06, which has no dispersion here, relaxed the lowest few of those, and each charge's shape at the next. r²SCAN+rVV10 also tried HSE06's lowest. rev-vdW-DF2 relaxed only r²SCAN+rVV10's lowest, or failing that HSE06's. Each of these three functionals has its own lattice, which is held. Forces were brought under 0.025 eV/Å. The charges from −2 to +2 were tried. The screened hybrid is a single point on HSE06's structure. It is r²SCAN with a share of exact exchange that follows the sheet's calculated screening, from 6% at short range to 100% at long range. Spin–orbit coupling is only in the values that name it, which are single points with any moment along the normal. Each listed charge's lowest state in the main cell was tested by our DFT code's search for lower electronic states. A charged cell is corrected to a lone defect by our own form of the dielectric-slab correction (after Komsa and others, Phys. Rev. X 4, 031044), with r²SCAN+rVV10's static polarisabilities and the far atoms' potentials.", "lab_check_and_known_error": "This kind missed its lab check for levels, sites and ionisation energies, and passed it for the type of doping. The levels were measured by tunnelling in Mo and W dichalcogenides on substrates, while these sheets are free, and are themselves uncertain by 0.1 to 0.35 eV. With spin–orbit shifts added, HSE06's one-electron levels missed 21 measured depths by 0.30 eV on average (14% of the gap, against a mark of 10%), mostly by being shallower, and ordered 87% of clearly different pairs rightly. Its charge transition levels missed 12 by 0.29 eV (15%), the screened hybrid's by 0.27 (14%), and both ordered only 55% rightly. HSE06 had the measured type of doping in 24 of 26 cases, and the site, shape or spin in 10 of 14, some of them measured on thicker crystals, and two hosts' ionisation energies missed by 3% on average. Before doubtful measurements were set aside those were 25 of 29, 10 of 15 and, for three hosts, 6%. No formation energy was checked against a measurement. In r²SCAN+rVV10, and mostly in Mo and W dichalcogenides, a cell about twice as large moved formation energies and levels by 0.02 eV on average (under 1% of the mean energy or gap), though a shallow carrier's can move by 0.2. In that functional VASP repeated 49 formation energies to 0.02 eV on average (0.7% of their mean size), and 99 levels to under 0.01 eV (0.3% of the gap). In 59 cases from across this kind, a search with three times the starts found an HSE06 state that was over 0.1 eV lower (4% of a typical gap) at 10 of 195 charges, by up to 0.85 eV, though at none in a Mo or W dichalcogenide.", "definitions": "A defect counts as named while its guests stay near their sites and no other atom leaves its own by most of a bond. Other defects of the same atoms, such as swaps, weren't searched in full. Charge transition levels are thermodynamic, between the lowest shapes and spins found at each charge, and include the weakly screened energy of charging a sheet in vacuum. Of the band gaps, only the screened hybrid's and G₀W₀'s have that energy too, so a level just beyond another method's edge (a negative depth) can be inside a free sheet's gap. The screened hybrid's depths can be a few tenths of an eV too large, as its gap is mostly wider than G₀W₀'s and lacks spin–orbit coupling. A substrate or a dielectric would narrow the gap, and make donors and acceptors shallower. A carrier spreads over the cell if its mean weight on the outer half of the atoms is over 60% of that on all. A charge that is only such a carrier isn't counted, and a method that doesn't hold a charge has no value for its levels. A defect that is positive at mid-gap acts as a donor, and one that is negative as an acceptor, while a neutral one may still be a deep trap. There two charges are given where a level lies within 0.1 eV, and a neutral defect's spread carrier counts as given up. The screening length is 2π times the in-plane polarisability. One-electron levels are Kohn–Sham eigenvalues above that method's valence band, aligned by the far atoms with no charge correction. They're among the ten bands on either side of the last filled one, less those that spread over the cell. Without spin or spin–orbit coupling each holds two electrons. HSE06's solid reservoirs have r²SCAN+rVV10's cells, which are scaled to its own minimum unless they hold layers, chains or molecules. In a limit that is rich in one of the host's elements, the monolayer sets the other's, and no further compound is considered. A method in which the monolayer is unstable against its elements has no such limits. Heights count from the bent sheet, and nearest atoms are in Å from the defect's middle, with z along the normal. Moments are Hirshfeld's. A small v is a vacancy.", "notes": ["HSE06 suits metals poorly, so its formation energies that rest on metallic Pt are less sure, though the levels don't rest on that. In HSE06, r²SCAN+rVV10 and rev-vdW-DF2 that metal has a cohesion of about 4.9, 6.1 and 5.9 eV an atom.", "The functionals differ over magnetic metals, and HSE06 suits them least, so formation energies from metallic Fe are less sure, though the levels don't rest on that. In HSE06, r²SCAN+rVV10 and rev-vdW-DF2 that metal has 2.9, 2.6 and 2.1 μB, and a cohesion of 3.3, 4.9 and 5.0 eV an atom.", "Fe_Pt(0) has opposed moments in HSE06, which favours them, so it may be a broken-symmetry stand-in for the true spin state. Its largest moment is 2.7 μB there, and 2.2 in r²SCAN+rVV10.", "Fe_Pt(-1) is counted, in r²SCAN+rVV10 and the runs that start from it, with a net spin of 1 μB.", "At the charge +2, HSE06 didn't hold a further hole at the defect.", "In HSE06 the level to the charge -2 lies well inside the conduction band, and isn't listed."], "host_values": {"lattice_constants_Å": {"HSE06": [3.692], "r²SCAN+rVV10": [3.684], "rev-vdW-DF2": [3.719]}, "bonds_in_HSE06_Å": {"Pt–Se": [2.5]}, "band_gap_eV": {"HSE06": 1.98, "screened hybrid": 2.47, "r²SCAN+rVV10": 1.57, "rev-vdW-DF2": 1.3, "r²SCAN+rVV10 with spin–orbit coupling": 1.4, "G₀W₀ from r²SCAN, on HSE06's structure": 2.35}, "valence_band_from_the_vacuum_eV": {"HSE06": -6.13, "screened hybrid": -6.44, "r²SCAN+rVV10": -5.95, "rev-vdW-DF2": -5.86, "r²SCAN+rVV10 with spin–orbit coupling": -5.75}, "static_screening_length_in_r²SCAN+rVV10_Å": 45.9, "formation_energy_eV_per_formula_unit": {"HSE06": -1.55, "r²SCAN+rVV10": -1.06, "rev-vdW-DF2": -0.88}}, "formation_energy_when_neutral_eV": {"from bcc Fe and fcc Pt": {"HSE06": 0.98, "r²SCAN+rVV10": 0.79, "rev-vdW-DF2": 0.82}, "on the two limits": "They are lower bounds, since a guest's own compounds with the host's elements may form first, which can raise them by several eV.", "Pt-rich, with Fe from bcc Fe": {"HSE06": 0.98, "r²SCAN+rVV10": 0.79, "rev-vdW-DF2": 0.82}, "Se-rich, with Fe from bcc Fe": {"HSE06": -0.57, "r²SCAN+rVV10": -0.27, "rev-vdW-DF2": -0.05}}, "charge_with_the_Fermi_level_at_mid_gap": {"HSE06": "0 or -1", "screened hybrid": "0", "r²SCAN+rVV10": "0", "rev-vdW-DF2": "0"}, "charges_stable_within_the_gap": {"HSE06": [0, -1], "screened hybrid": [1, 0, -1]}, "charge_transition_levels": [{"transition": "(+1/0)", "from_the_vacuum_eV": {"HSE06": -6.26, "screened hybrid": -6.14, "r²SCAN+rVV10": -6.05, "rev-vdW-DF2": -5.94, "r²SCAN+rVV10 with spin–orbit coupling": -6.03}, "above_the_valence_band_eV": {"HSE06": -0.13, "screened hybrid": 0.3, "r²SCAN+rVV10": -0.1, "rev-vdW-DF2": -0.08, "r²SCAN+rVV10 with spin–orbit coupling": -0.28}, "below_the_conduction_band_eV": {"HSE06": 2.11, "screened hybrid": 2.17, "r²SCAN+rVV10": 1.67, "rev-vdW-DF2": 1.39, "r²SCAN+rVV10 with spin–orbit coupling": 1.68}}, {"transition": "(0/-1)", "caution": "Some of these results are doubtful; see the notes after them.", "from_the_vacuum_eV": {"HSE06": -5.12, "screened hybrid": -4.9, "r²SCAN+rVV10": -4.69, "rev-vdW-DF2": -4.86, "r²SCAN+rVV10 with spin–orbit coupling": -4.69}, "above_the_valence_band_eV": {"HSE06": 1.02, "screened hybrid": 1.54, "r²SCAN+rVV10": 1.26, "rev-vdW-DF2": 1.0, "r²SCAN+rVV10 with spin–orbit coupling": 1.06}, "below_the_conduction_band_eV": {"HSE06": 0.96, "screened hybrid": 0.93, "r²SCAN+rVV10": 0.32, "rev-vdW-DF2": 0.3, "r²SCAN+rVV10 with spin–orbit coupling": 0.33}, "notes_on_the_results": {"caution": ["At the charge -1, r²SCAN+rVV10 has another shape or spin than HSE06, and rev-vdW-DF2 starts from that."]}}], "agreement_of_the_methods": "HSE06, r²SCAN+rVV10 and rev-vdW-DF2 agree on the sign of the formation energy from the elements, and span 0.19 eV, or 19% of the largest. HSE06, screened hybrid, r²SCAN+rVV10 and rev-vdW-DF2 agree on its charge at mid-gap, though a level lies close to there. From the vacuum, the 4 functionals' (+1/0) levels span 0.32 eV, or 16% of HSE06's gap. From the vacuum, the 4 functionals' (0/-1) levels span 0.43 eV, or 22% of HSE06's gap.", "states": [{"charge": 1, "method": "HSE06", "net_spin_μB": 3, "structure": "One Fe lies on a site of Pt, with 6 Se at 2.48 Å.", "largest_moments_μB": ["Fe 3.39", "Se -0.12", "Se -0.10", "Se -0.10", "Se -0.08", "Se -0.08", "Se -0.06"], "Bader_charges_e": ["Fe +1.03"], "one_electron_levels_in_the_gap_eV": {"HSE06": ["0.66 (×2): up, empty, 79% on Se, 13% on Fe, 8% on Pt", "1.43 (×2): down, empty, 67% on Fe, 23% on Se, 10% on Pt", "1.47: down, empty, 63% on Fe, 22% on Se, 15% on Pt", "1.82 (×2): down, empty, 51% on Se, 36% on Fe, 14% on Pt"], "r²SCAN+rVV10 with spin–orbit coupling": ["0.25: empty", "0.31: empty", "0.39: empty", "0.52: empty", "0.55: empty", "1.30 (×2): empty"]}, "charge_correction_eV": 0.74, "nearest_atoms": ["Fe 0.00 0.00 0.00", "Se -1.84 1.06 -1.30", "Se -0.02 2.12 1.31", "Se -1.84 -1.04 1.31", "Se 1.81 -1.05 1.33", "Se 1.81 1.07 -1.32", "Se -0.02 -2.10 -1.32", "Pt 1.82 -3.18 0.00", "Pt 3.66 0.01 0.00", "Pt -1.86 3.20 0.00", "Pt -1.86 -3.18 0.00", "Pt -3.70 0.01 0.00", "Pt 1.82 3.20 0.00"], "next_states_found": [{"higher_by_eV": {"HSE06": 0.08}, "net_spin_μB": 1, "structure": "One Fe lies on a site of Pt, with 6 Se at 2.46 (×2) and 2.48 (×4) Å. Its moments are opposed (a broken-symmetry state), so this isn't a true gap between multiplets."}, {"higher_by_eV": {"HSE06": 0.14}, "net_spin_μB": 5, "structure": "One Fe lies 0.22 Å along the normal and 0.28 Å sideways from a site of Pt, with 5 Se at 2.45 (×2) and 2.48 (×3) Å. From it, that site's other neighbours are 1 Se at 3.19 Å."}]}, {"charge": 0, "method": "HSE06", "net_spin_μB": 2, "structure": "One Fe lies on a site of Pt, with 6 Se at 2.48 Å.", "largest_moments_μB": ["Fe 2.74", "Se -0.14", "Se -0.14", "Se -0.13", "Se -0.13", "Se -0.12", "Se -0.12"], "Bader_charges_e": ["Fe +0.93"], "one_electron_levels_in_the_gap_eV": {"HSE06": ["1.31: up, empty, 72% on Se, 18% on Fe, 10% on Pt", "1.42: up, empty, 70% on Se, 20% on Fe, 10% on Pt"], "r²SCAN+rVV10 with spin–orbit coupling": ["0.94: empty", "1.07 (×2): empty", "1.14: empty"]}, "nearest_atoms": ["Fe 0.00 0.00 0.00", "Se 1.82 1.06 -1.30", "Se 1.82 -1.05 1.31", "Se -1.82 -1.06 1.30", "Se -1.82 1.05 -1.31", "Se 0.01 2.11 1.31", "Se -0.01 -2.11 -1.31", "Pt -1.83 3.18 0.00", "Pt 1.83 -3.18 0.00", "Pt 3.68 0.00 0.00", "Pt -3.68 0.00 0.00", "Pt 1.84 3.19 0.00", "Pt -1.84 -3.19 0.00"], "next_states_found": [{"higher_by_eV": {"HSE06": 0.15}, "net_spin_μB": 4, "structure": "One Fe lies on a site of Pt, with 6 Se at 2.49 (×4) and 2.63 (×2) Å."}, {"higher_by_eV": {"HSE06": 0.37}, "net_spin_μB": 6, "structure": "One Fe lies on a site of Pt, with 6 Se at 2.58 (×4) and 2.65 (×2) Å."}]}, {"charge": -1, "method": "HSE06", "net_spin_μB": 5, "structure": "One Fe lies on a site of Pt, with 6 Se at 2.59 Å.", "largest_moments_μB": ["Fe 3.95", "Se 0.14", "Se 0.14", "Se 0.14", "Se 0.14", "Se 0.14", "Se 0.14"], "Bader_charges_e": ["Fe +1.23"], "one_electron_levels_in_the_gap_eV": {"HSE06": ["0.11 (×2): up, filled, 87% on Se, 11% on Pt", "0.29 (×2): up, filled, 82% on Se, 9% on Fe, 9% on Pt", "0.20 (×2): down, filled, 85% on Se, 13% on Pt"], "r²SCAN+rVV10 with spin–orbit coupling": ["0.13 (×2): filled", "0.47: filled", "0.53: filled"]}, "charge_correction_eV": 0.77, "nearest_atoms": ["Fe 0.00 0.00 0.00", "Se 0.00 2.21 1.36", "Se 1.91 -1.10 1.36", "Se 0.00 -2.20 -1.36", "Se -1.91 1.10 -1.36", "Se 1.91 1.10 -1.36", "Se -1.91 -1.10 1.36", "Pt 1.84 -3.19 0.00", "Pt -1.84 -3.19 0.00", "Pt -1.84 3.20 0.00", "Pt 3.69 0.00 0.00", "Pt -3.69 0.00 0.00", "Pt 1.84 3.20 0.00"], "next_states_found": [{"higher_by_eV": {"HSE06": 0.21}, "net_spin_μB": 3, "structure": "One Fe lies on a site of Pt, with 6 Se at 2.49 (×4) and 2.67 (×2) Å."}, {"higher_by_eV": {"HSE06": 0.44}, "net_spin_μB": 1, "structure": "One Fe lies on a site of Pt, with 6 Se at 2.45 Å."}]}], "run_times": ["r²SCAN+rVV10 single point in our DFT code (36 atoms): 16 s on 4 vCPUs (AMD EPYC).", "r²SCAN+rVV10 rough relaxations of the search, up to eight in turn, in our DFT code, 23 runs (36 atoms): 72 to 2,313 s each on 4 vCPUs (AMD EPYC, Intel Xeon).", "relaxations with a learned potential, and not DFT (36 atoms): 8 s on one shared H100.", "relaxations with the learned potential PET-MAD, and not DFT (36 atoms): 87 s on 16 vCPUs (AMD EPYC).", "r²SCAN+rVV10 single point in our DFT code, 6 runs (75 atoms): 33 to 519 s each on 16 vCPUs (AMD EPYC, Intel Xeon).", "r²SCAN+rVV10 relaxation in our DFT code, 15 runs (75 atoms): 48 to 550 s each on 16 vCPUs (AMD EPYC, Intel Xeon).", "HSE06 single point in our DFT code (75 atoms): 15 s on one H200.", "HSE06 relaxation in our DFT code, 9 runs (75 atoms): 155 to 1,462 s each on 16 vCPUs (AMD EPYC, Intel Xeon).", "HSE06 relaxation in our DFT code, 7 runs (75 atoms): 15 to 32 s each on one H200.", "HSE06 search for a lower electronic state in our DFT code, 4 runs (75 atoms): 31 to 137 s each on one H200.", "r²SCAN+rVV10 search for a lower electronic state in our DFT code, 5 runs (75 atoms): 168 to 1,318 s each on 16 vCPUs (AMD EPYC, Intel Xeon).", "screened hybrid single point in our DFT code (75 atoms): 23 s on one H200.", "screened hybrid single point with a search for a lower electronic state in our DFT code, 4 runs (75 atoms): 76 to 340 s each on one H200.", "rev-vdW-DF2 single point in our DFT code (75 atoms): 21 s on 16 vCPUs (AMD EPYC).", "rev-vdW-DF2 relaxation with a search for a lower electronic state in our DFT code, 4 runs (75 atoms): 116 to 398 s each on 16 vCPUs (AMD EPYC, Intel Xeon).", "r²SCAN+rVV10 spin–orbit single point in our DFT code (75 atoms): 12 s on one H100.", "r²SCAN+rVV10 spin–orbit single point with a search for a lower electronic state in our DFT code, 4 runs (75 atoms): 30 to 90 s each on one H200."]}